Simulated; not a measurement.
{"formula": "Nb2Sb2S7", "space_group": "Imm2", "property": "Mössbauer parameters", "of": {"nucleus": "121Sb"}, "method": {"name": "r²SCAN+rVV10", "program": "dft", "known_error": "In our tests its isomer shifts missed 16 measured ones by 0.5 mm/s on average, and its quadrupole couplings missed 83 measured ones of various elements, three of them Sb's, by 10% in the median."}, "notes": ["The parameters are for atoms at rest. Velocities are for the γ ray of 37.13 keV. The coupling is eQVzz, for the ground level's tabulated quadrupole moment Q of −543 mb (Stone, IAEA, INDC(NDS)-0833, 2021).", "The isomer shift is against InSb, from the density at the nucleus by a straight line that is fitted to the measured shifts of 16 sites. In our tests that line put InSb itself at +0.47 mm/s, and not at zero. How well it ranks similar crystals hasn't been tested.", "Spin–orbit coupling is left out, which can move the gradients at and beside Sb. In our tests it moved some heavy elements' by next to nothing, and Bi's in Bi₂Se₃ by over half."], "caution": "The crystal's structure or ground state is in some doubt; see the notes after the results.", "values": {"sites": {"Sb": {"isomer_shift_mm_per_s": -3.91, "quadrupole_coupling_mm_per_s": 9.29, "Vzz_1e21_V_per_m2": -21.2, "asymmetry": 0.36, "Vzz_axis": "at 46° to its shortest bond (to S)"}}}, "structure": {"cell": {"a": 3.491, "b": 13.279, "c": 12.044}, "sites": [["Nb", "2a", 0, 0, 0], ["Nb", "2b", 0, 0.5, 0.2544], ["Sb", "4d", 0, 0.201, 0.5267], ["S", "2a", 0, 0, 0.5938], ["S", "4d", 0, 0.1147, 0.8455], ["S", "4d", 0, 0.3078, 0.1728], ["S", "4d", 0, 0.39, 0.5839]], "relaxed_in": "r²SCAN+rVV10", "starting_structure": "a calculated one from the Alexandria database"}, "ground_state": {"method": "r²SCAN+rVV10", "program": "dft", "energy_above_hull_meV_per_atom": 98, "magnetic_order": "none"}, "notes_on_the_results": {"notes": ["By Löwdin's projections, Sb's valence shell holds 1.80 s and 2.52 p electrons, of which the p orbital along the axis of Vzz holds 0.98 electrons, and the two across it 0.77 each on average. These counts move charge from anions to cations, so they compare only between sites with like neighbours, and to about 0.03 electron. In our tests such counts followed large changes of a gradient, but not always those of about 10%. In a few test crystals an s electron was worth about −19 mm/s of shift, and a p electron +1.", "The remaining notes are on the crystal's structure and ground state.", "In r²SCAN+rVV10, a gap as narrow as this crystal's is often half the real one, or less."]}, "run_times": {"this_property": ["r²SCAN+rVV10 single point with electric field gradients (11 atoms, 135 k-points): 45 s on 4 vCPUs (AMD EPYC).", "r²SCAN+rVV10 single point (11 atoms, 135 k-points): 43 s on 4 vCPUs (AMD EPYC).", "Together these used 5.9 vCPU-minutes."]}}